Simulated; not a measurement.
{"material": "monolayer WSSe (S side down) on Nb(100)", "family": "contacts to monolayer semiconductors", "design": {"channel": "S-down-WSSe", "contact": "Nb", "face": "(100)"}, "system": "monolayer WSSe (S side down) on Nb(100)", "channel": "WSSe (S side down)", "contact": "Nb", "contact_structure": "bcc", "contact_face": "(100)", "method": "One unstrained sheet on a slab of the contact, relaxed in r²SCAN+rVV10 by our DFT code, with 0.1 eV of Gaussian smearing, from a structure that the learned potential PET-MAD had chosen and relaxed. The free sheet's HSE06 band edges, with spin–orbit shifts from r²SCAN in VASP, are placed by the electrostatic potential at the sheet's innermost atoms. The values are the cells' weighted mean.", "check_against_measurements": {"summary": "Against published spectra of 18 monolayers on clean conductors (such as those of Bruix et al.), hole barriers were 0.20 eV off (root mean square, and 0.64 at worst), and the change from one channel to another 0.13 eV off, while three monolayer transistors' electron barriers (Xing et al. and Liu et al.) were 0.16 to 0.63 eV under the calculated ones. The change from one contact to another is much less sure: in those spectra it was 0.23 eV off, no better than predicting no change (0.20), and in devices, mostly of thicker flakes that were calculated as one sheet, it was 0.34 eV off against 0.42, a gain that rests on one laboratory's series, with only 5 of 14 large calculated changes measured at half their size or more. One more measured contact gave no result, as its relaxation didn't settle. A later comparison, with one spectrum each of MoSSe, WSSe, PtTe₂, phosphorene, arsenene and PbI₂ (such as that of Sakano et al.), was worse: their hole barriers were 0.38 eV off (0.73 for phosphorene), and a change of channel 0.41 eV, against 0.73 for predicting none. Beyond those, only the dichalcogenides of Mo and W, PtSe₂, InSe and GaSe were compared. The other properties, the metallic compounds and most of the other contacts weren't.", "properties": {"electron barrier": {"bar": "missed, with an error of 0.23 eV in a change of contact in spectra, against 0.20 for predicting no change, though it met the bar in devices and, over all the spectra, for a change of channel", "least_change_taken_as_resolved": "0.45 eV"}, "hole barrier": {"bar": "missed, with an error of 0.23 eV in a change of contact in spectra, against 0.20 for predicting no change, though it met the bar in devices and, over all the spectra, for a change of channel", "least_change_taken_as_resolved": "0.45 eV"}}, "failed": {"a barrier's change between two contacts, against spectra": "an error in a change of 0.23 eV, against a bar of 0.40 and 0.20 for predicting no change, though it beat that against devices"}}, "limits": "This is an ideal, clean and static contact to an undoped sheet, unlike a metal that is evaporated straight onto one. The free sheet's edges are moved rigidly, which leaves out the contact's screening of the gap and the mixing of their states. Barriers read from transistors can be far lower. Only pure Fe, Co and Ni have spin, and no charge density wave is looked for, though a contact's free top layer can relax into one. The sheet can shift one thin slab's work function by up to about 0.3 eV.", "notes": ["its edges are moved with the potential at its middle, so once carriers enter a band that lies on one side, the barriers can be off by about 0.3 eV"], "caution": "Some of these results are doubtful; see the notes after them.", "definitions": "The electron barrier is the sheet's conduction edge less the Fermi level, and the hole barrier the Fermi level less its valence edge. The spacing is between the two facing planes of atoms. The work of separation parts the two without letting either relax.", "free_sheet": {"structure": "Janus 2H", "lattice_A": [3.233, 3.233], "ionisation_energy_eV": 5.964, "electron_affinity_eV": 4.034}, "values": {"electron_barrier_eV": 0.771, "hole_barrier_eV": 1.159, "work_function_of_slab_underside_eV": 3.634, "vacuum_level_change_on_adding_sheet_eV": 0.412, "rigid_work_of_separation_J_per_m2": 3.75, "spacing_between_outer_planes_A": 2.045}, "cells": [{"contact_thickness": "5 planes", "contact_strains": [0.0197, -0.0188], "area_A2": 54.31, "weight": 0.5, "values": {"electron_barrier_eV": 0.787, "hole_barrier_eV": 1.143, "work_function_of_slab_underside_eV": 3.628, "vacuum_level_change_on_adding_sheet_eV": 0.432, "rigid_work_of_separation_J_per_m2": 3.739, "spacing_between_outer_planes_A": 2.046}, "largest_force_eV_per_A": 0.028, "structure_from_learned_potential": {"cell_A": [[3.233, 0.0, 0.0], [0.0, 16.799, 0.0], [0.0, 0.0, 26.479]], "symbols": ["W", "S", "Se", "W", "S", "Se", "W", "S", "Se", "W", "S", "Se", "W", "S", "Se", "W", "S", "Se", "Nb", "Nb", "Nb", "Nb", "Nb", "Nb", "Nb", "Nb", "Nb", "Nb", "Nb", "Nb", "Nb", "Nb", "Nb", "Nb", "Nb", "Nb", "Nb", "Nb", "Nb", "Nb", "Nb", "Nb", "Nb"], "positions_A": [[3.243, 15.601, 17.752], [3.244, 17.268, 16.018], [3.245, 17.654, 19.206], [4.86, 18.398, 17.416], [4.859, 20.13, 15.664], [4.86, 20.448, 18.882], [3.242, 21.29, 17.151], [3.241, 23.177, 15.632], [3.242, 23.229, 18.801], [4.858, 24.17, 17.12], [4.858, 26.125, 15.565], [4.858, 26.061, 18.781], [3.241, 27.104, 17.163], [3.239, 29.251, 15.899], [3.24, 28.769, 19.084], [4.855, 29.982, 17.571], [4.859, 31.841, 14.283], [4.86, 31.611, 19.479], [0.008, 13.352, 13.447], [0.007, 10.063, 13.685], [0.0, 6.796, 13.165], [0.004, 3.376, 13.533], [0.007, -0.041, 13.469], [1.62, 11.715, 11.884], [1.618, 8.469, 11.833], [1.618, 5.03, 11.849], [1.62, 1.697, 11.904], [1.62, 15.099, 11.738], [0.0, 10.08, 10.155], [0.0, 6.72, 10.155], [0.0, 3.36, 10.155], [0.0, 0.0, 10.155], [0.0, 13.439, 10.155], [1.616, 8.4, 8.467], [1.616, 5.04, 8.467], [1.616, 1.68, 8.467], [1.616, 15.119, 8.467], [1.616, 11.759, 8.467], [0.0, 6.72, 7.0], [0.0, 3.36, 7.0], [0.0, 0.0, 7.0], [0.0, 13.439, 7.0], [0.0, 10.08, 7.0]]}, "structure_after_dft": {"cell_A": [[3.233, 0.0, 0.0], [0.0, 16.799, 0.0], [0.0, 0.0, 26.479]], "symbols": ["W", "S", "Se", "W", "S", "Se", "W", "S", "Se", "W", "S", "Se", "W", "S", "Se", "W", "S", "Se", "Nb", "Nb", "Nb", "Nb", "Nb", "Nb", "Nb", "Nb", "Nb", "Nb", "Nb", "Nb", "Nb", "Nb", "Nb", "Nb", "Nb", "Nb", "Nb", "Nb", "Nb", "Nb", "Nb", "Nb", "Nb"], "positions_A": [[3.237, 15.62, 17.731], [3.237, 17.267, 15.985], [3.237, 17.678, 19.168], [4.853, 18.425, 17.374], [4.853, 20.147, 15.598], [4.853, 20.483, 18.834], [3.237, 21.331, 17.105], [3.237, 23.25, 15.619], [3.237, 23.254, 18.776], [4.853, 24.24, 17.114], [4.853, 26.174, 15.543], [4.853, 26.101, 18.8], [3.237, 27.115, 17.169], [3.236, 29.292, 15.892], [3.237, 28.816, 19.066], [4.853, 30.027, 17.553], [4.852, 31.818, 14.278], [4.854, 31.669, 19.458], [0.002, 13.282, 13.426], [0.003, 10.049, 13.679], [0.002, 6.773, 13.153], [0.003, 3.389, 13.518], [0.002, -0.047, 13.425], [1.618, 11.707, 11.88], [1.617, 8.443, 11.82], [1.617, 5.041, 11.83], [1.618, 1.69, 11.891], [1.618, 15.084, 11.751], [0.0, 10.08, 10.158], [0.0, 6.72, 10.158], [0.0, 3.36, 10.158], [0.0, 0.0, 10.158], [0.0, 13.439, 10.158], [1.616, 8.4, 8.495], [1.616, 5.04, 8.495], [1.616, 1.68, 8.495], [1.616, 15.119, 8.495], [1.616, 11.759, 8.495], [0.0, 6.72, 7.058], [0.0, 3.36, 7.058], [0.0, 0.0, 7.058], [0.0, 13.439, 7.058], [0.0, 10.08, 7.058]]}}, {"contact_thickness": "6 planes", "contact_strains": [0.0197, -0.0188], "area_A2": 54.31, "weight": 0.5, "values": {"electron_barrier_eV": 0.755, "hole_barrier_eV": 1.175, "work_function_of_slab_underside_eV": 3.64, "vacuum_level_change_on_adding_sheet_eV": 0.393, "rigid_work_of_separation_J_per_m2": 3.761, "spacing_between_outer_planes_A": 2.045}, "largest_force_eV_per_A": 0.019, "structure_from_learned_potential": {"cell_A": [[3.233, 0.0, 0.0], [0.0, 16.799, 0.0], [0.0, 0.0, 28.132]], "symbols": ["W", "S", "Se", "W", "S", "Se", "W", "S", "Se", "W", "S", "Se", "W", "S", "Se", "W", "S", "Se", "Nb", "Nb", "Nb", "Nb", "Nb", "Nb", "Nb", "Nb", "Nb", "Nb", "Nb", "Nb", "Nb", "Nb", "Nb", "Nb", "Nb", "Nb", "Nb", "Nb", "Nb", "Nb", "Nb", "Nb", "Nb", "Nb", "Nb", "Nb", "Nb", "Nb"], "positions_A": [[1.623, 6.427, 19.22], [1.625, 8.314, 15.935], [1.628, 8.051, 21.132], [3.243, 8.845, 19.407], [3.243, 10.521, 17.683], [3.244, 10.893, 20.87], [1.625, 11.646, 19.083], [1.624, 13.376, 17.329], [1.626, 13.692, 20.554], [3.241, 14.532, 18.82], [3.241, 16.412, 17.297], [3.243, 16.476, 20.465], [1.625, 17.41, 18.781], [1.626, 19.364, 17.222], [1.626, 19.305, 20.438], [3.242, 20.346, 18.819], [3.24, 22.492, 17.546], [3.242, 22.014, 20.733], [0.004, 13.463, 15.214], [0.006, 10.039, 15.137], [0.007, 6.619, 15.114], [0.007, 3.346, 15.376], [-0.003, 0.095, 14.843], [1.619, 11.781, 13.561], [1.62, 8.378, 13.385], [1.62, 4.994, 13.534], [1.616, 1.758, 13.484], [1.617, 15.114, 13.506], [0.0, 10.08, 11.853], [0.0, 6.72, 11.853], [0.0, 3.36, 11.853], [0.0, 0.0, 11.853], [0.0, 13.439, 11.853], [1.616, 8.4, 10.132], [1.616, 5.04, 10.132], [1.616, 1.68, 10.132], [1.616, 15.119, 10.132], [1.616, 11.759, 10.132], [0.0, 6.72, 8.475], [0.0, 3.36, 8.475], [0.0, 0.0, 8.475], [0.0, 13.439, 8.475], [0.0, 10.08, 8.475], [1.616, 5.04, 7.0], [1.616, 1.68, 7.0], [1.616, 15.119, 7.0], [1.616, 11.759, 7.0], [1.616, 8.4, 7.0]]}, "structure_after_dft": {"cell_A": [[3.233, 0.0, 0.0], [0.0, 16.799, 0.0], [0.0, 0.0, 28.132]], "symbols": ["W", "S", "Se", "W", "S", "Se", "W", "S", "Se", "W", "S", "Se", "W", "S", "Se", "W", "S", "Se", "Nb", "Nb", "Nb", "Nb", "Nb", "Nb", "Nb", "Nb", "Nb", "Nb", "Nb", "Nb", "Nb", "Nb", "Nb", "Nb", "Nb", "Nb", "Nb", "Nb", "Nb", "Nb", "Nb", "Nb", "Nb", "Nb", "Nb", "Nb", "Nb", "Nb"], "positions_A": [[1.62, 6.51, 19.203], [1.619, 8.295, 15.953], [1.62, 8.14, 21.118], [3.237, 8.889, 19.39], [3.236, 10.546, 17.647], [3.237, 10.947, 20.828], [1.62, 11.703, 19.038], [1.62, 13.43, 17.262], [1.62, 13.752, 20.506], [3.236, 14.6, 18.775], [3.237, 16.519, 17.297], [3.236, 16.524, 20.446], [1.62, 17.517, 18.783], [1.62, 19.438, 17.197], [1.62, 19.378, 20.463], [3.236, 20.38, 18.823], [3.236, 22.559, 17.544], [3.236, 22.089, 20.713], [0.002, 13.46, 15.158], [0.002, 10.021, 15.096], [0.002, 6.578, 15.092], [0.002, 3.33, 15.332], [0.001, 0.085, 14.846], [1.617, 11.774, 13.52], [1.617, 8.365, 13.402], [1.617, 4.981, 13.504], [1.617, 1.733, 13.458], [1.617, 15.114, 13.468], [0.0, 10.08, 11.857], [0.0, 6.72, 11.857], [0.0, 3.36, 11.857], [0.0, 0.0, 11.857], [0.0, 13.439, 11.857], [1.616, 8.4, 10.144], [1.616, 5.04, 10.144], [1.616, 1.68, 10.144], [1.616, 15.119, 10.144], [1.616, 11.759, 10.144], [0.0, 6.72, 8.51], [0.0, 3.36, 8.51], [0.0, 0.0, 8.51], [0.0, 13.439, 8.51], [0.0, 10.08, 8.51], [1.616, 5.04, 7.057], [1.616, 1.68, 7.057], [1.616, 15.119, 7.057], [1.616, 11.759, 7.057], [1.616, 8.4, 7.057]]}}], "notes_on_the_results": {"notes": ["in the first cell, the atoms of the sheet's lowest plane lie from 0.84 to 2.54 Å over the contact's top plane, and the barriers are means over places that differ by up to 0.90 eV", "in the second cell, the atoms of the sheet's lowest plane lie from 0.85 to 2.54 Å over the contact's top plane, and the barriers are means over places that differ by up to 0.92 eV", "the sheet is polar, so its ionisation energy and affinity are those of the side that faces the contact; on the free sheet's far side the vacuum level differs from that side's by −0.71 eV, in r²SCAN", "a bond in the sheet has changed by over 10%, so the barriers only say where the free sheet's edges would lie"]}, "run_times": ["starting structure from the learned potential PET-MAD, 2 runs (43 to 48 atoms): 48 to 54 s each on 16 vCPUs (AMD EPYC).", "r²SCAN+rVV10 relaxation in our DFT code, 2 runs (43 to 48 atoms): 417 to 485 s each on 16 vCPUs (AMD EPYC).", "r²SCAN+rVV10 single point in our DFT code, 2 runs (43 to 48 atoms): 64 to 125 s each on 16 vCPUs (AMD EPYC).", "r²SCAN+rVV10 single points on the whole and its two parts in our DFT code, 2 runs (43 to 48 atoms): 130 to 182 s each on 16 vCPUs (AMD EPYC)."]}